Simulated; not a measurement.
{"formula": "K2Sr3Br8", "space_group": "C2/m", "property": "refractive index and optical absorption", "method": {"name": "r²SCAN+rVV10 by independent particles, moved to HSE06's gap, without excitons, local fields, phonons or spin–orbit coupling", "program": "dft", "known_error": "In our tests on 54 crystals with direct gaps over 1.2 eV, it missed the refractive index measured below the gap by 3% on average, while Abbe numbers were about a quarter too high, and absorption near the edge was often only half the measured."}, "notes": ["The onsets rest on HSE06's gap, which is too narrow in such halides, and leave out excitons, which lower a real edge and so take back part of that error. In our tests on five, that gap lay from 1.5 eV under the measured edge of absorption to 0.3 above it.", "The remaining notes are on the crystal's structure and ground state.", "The gap of a halide in r²SCAN+rVV10 is typically 25 to 35% too narrow, by our tests."], "caution": "Some of these results are doubtful; see the notes after them.", "values": {"refractive_index_at_long_wavelengths": 1.64, "electronic_permittivity": 2.68, "refractive_index_at_589_nm": 1.66, "birefringence_at_long_wavelengths": 0.008, "birefringence_at_589_nm": 0.008, "abbe_number": 37, "onset_of_direct_absorption_at_1_per_μm_eV": 5.87, "onset_above_band_gap_eV": 0.14, "onset_of_direct_absorption_at_10_per_μm_eV": 6.54, "direct_absorption_at_589_nm_per_μm": 0, "efficiency_of_an_ideal_solar_cell_0.5_μm_thick_by_direct_absorption_percent": 0.0}, "structure": {"cell": {"a": 15.925, "b": 9.008, "c": 7.634, "beta": 109.78}, "sites": [["K", "4i", 0.2693, 0, 0.8445], ["Sr", "2a", 0, 0, 0], ["Sr", "4h", 0, 0.2606, 0.5], ["Br", "4i", 0.1087, 0, 0.4165], ["Br", "4i", 0.3823, 0, 0.561], ["Br", "8j", 0.1157, 0.229, 0.9044]], "relaxed_in": "r²SCAN+rVV10", "starting_structure": "a calculated one from the Alexandria database"}, "ground_state": {"method": "r²SCAN+rVV10", "program": "dft", "energy_above_hull_meV_per_atom": 66, "magnetic_order": "none"}, "notes_on_the_results": {"notes": ["Every transition is moved up by 0.64 eV, which makes the least direct gap 5.77 eV, as in HSE06. The band gap in HSE06 is 5.73 eV, and without phonons nothing is absorbed between the two.", "The transition across r²SCAN+rVV10's least direct gap, at Γ, is allowed: its Kane energy 2|p|²/m is 1.74 eV, as a mean over polarisations. Another strong transition lies only 0.15 eV higher, and isn't counted.", "Some polarisation reaches 1 per μm at 5.79 eV, and at 5.95 eV all of them do, a spread of 0.16 eV. The first polarisation lies at 32° from a and the last along b, 90° apart.", "Up to 13 eV, the mean ε₂, smoothed by 0.1 eV, has a peak of 4.0 at 9.6 eV.", "Spin–orbit coupling, which is left out, narrows the band gap by 0.07 eV, and may move the onsets by as much."]}, "run_times": {"this_property": ["HSE06 single point with band energies (13 atoms, 12 k-points, bands at 6 k-points): 23 s on 16 vCPUs (Intel Xeon).", "r²SCAN+rVV10 single point with independent-particle optics (13 atoms, 36 k-points, 153 bands, k·p interpolation between the k-points): 86 s on 4 vCPUs (Intel Xeon).", "r²SCAN+rVV10 single point with independent-particle optics (13 atoms, 36 k-points, 1 k-point for the optics, 61 empty bands): 71 s on 4 vCPUs (Intel Xeon).", "Together these used 17 vCPU-minutes."]}}